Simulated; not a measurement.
{"formula": "SrSb2Se4", "space_group": "Cmcm", "property": "effective masses", "method": {"name": "r²SCAN+rVV10 without spin–orbit coupling or phonons, as the bare bands' conductivity masses, averaged over each edge's carriers at 300 K", "program": "The DFT code and BoltzTraP2 26.3.1", "known_error": "In our tests against HSE06 with spin–orbit coupling, r²SCAN's mean masses were 8% off for the electrons of 12 semiconductors and 13% off for the holes of nine, which were mostly too light."}, "notes": ["A carrier's mass is the harmonic mean over directions.", "The distance to the next band is the least at one k-point, among the states within 0.1 eV of the edge.", "Spin–orbit coupling on its heavy atoms can change the masses markedly.", "Coordinates of k are in the reciprocal axes of the conventional cell.", "The remaining notes are on the crystal's structure and ground state.", "The ground state's two gaps alone don't show whether spin–orbit coupling has inverted the bands.", "With spin–orbit coupling a gap in r²SCAN+rVV10 is usually too narrow, unless the bands are inverted, so it needn't be nearer the real one than the gap without."], "caution": "Some of these results are doubtful; see the notes after them.", "structure": {"cell": {"a": 4.119, "b": 13.467, "c": 14.03}, "sites": [["Sr", "4c", 0, 0.1109, 0.25], ["Sb", "8f", 0, 0.3661, 0.0694], ["Se", "4a", 0, 0, 0], ["Se", "4c", 0, 0.4466, 0.25], ["Se", "8f", 0, 0.2711, 0.6164]], "relaxed_in": "r²SCAN+rVV10", "starting_structure": "a calculated one from the Alexandria database"}, "values": {"electron_mass_mₑ": 0.18, "electron_masses_by_direction_mₑ": {"along a": 0.13, "along b": 0.15, "along c": 0.44}, "electron_density_of_states_mass_mₑ": 0.18, "effective_density_of_conduction_states_at_300_K_per_cm3": 2e+18, "conduction_bottom_at": "zone-boundary point k = (0, 1, 0)", "distance_to_the_next_conduction_band_eV": 0.13, "hole_mass_mₑ": 0.39, "hole_masses_by_direction_mₑ": {"along a": 0.32, "along c": 0.43, "along b": 0.47}, "hole_density_of_states_mass_mₑ": 0.61, "effective_density_of_valence_states_at_300_K_per_cm3": 1.2e+19, "valence_top_at": "zone-boundary point k = (0, 1, 0)", "distance_to_the_next_valence_band_eV": 0.17}, "ground_state": {"method": "r²SCAN+rVV10", "program": "dft", "energy_above_hull_meV_per_atom": 62, "magnetic_order": "none"}, "notes_on_the_results": {"notes": ["Spin–orbit coupling may invert these bands, which would make these masses false.", "The remaining notes are on the crystal's structure and ground state.", "In r²SCAN+rVV10, a gap as narrow as this crystal's is often half the real one, or less."]}, "run_times": {"this_property": ["r²SCAN+rVV10 single point with band energies, 6 runs (14 atoms, 80 k-points): from 11 s (bands at 40 k-points) to 35 s (bands at 320 k-points) on 16 vCPUs (AMD EPYC), summing to 2.5 min.", "BoltzTraP2, band interpolation and Boltzmann transport (14 atoms, 4 bands, 716 irreducible k-points): 20 s on 4 vCPUs (AMD EPYC).", "Together these used 41 vCPU-minutes."]}}